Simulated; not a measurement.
{"formula": "BaNi2In", "space_group": "R-3m", "property": "optical response and colour of a metal", "method": {"name": "r²SCAN", "program": "dft", "known_error": "In our tests on 21 metals, its reflectance near 633 nm missed the measured one by 4 percentage points in the median, but by 19 to 28 in copper, TiN and AuAl₂, and in an earlier test by 38 in VN."}, "notes": ["The spectrum is that of independent particles, without local fields or spin–orbit coupling. The free electrons' damping isn't calculated, but taken as 0.1 eV. The transitions between bands are smeared by 0.1 eV, and their lifetimes, which would smooth peaks and dips, are left out.", "A reflectance is a flat surface's at normal incidence, and the colour is that of its mirror reflection in daylight. They and ε are means over polarisations. The film is free-standing and has that mean ε, and the sunlight is AM1.5G. The sphere is far smaller than the wavelength, and a value for a range is a mean over photon energy. The dip is the lowest clear local minimum from 390 to 750 nm, and its place is only rough.", "The lowest plasmon is taken as the first energy at which ε₁ rises through zero with an ε₂ under 2, or under 5 if that zero is sharp. The strongest peak of energy loss can lie far higher. Over 8 eV ε₁ often grazes zero, so the plasmon can be many eV wide, and another zero could have counted. Its energy hasn't been tested against measurement."], "values": {"unscreened_plasma_energy_of_free_electrons_eV": 3.94, "least_unscreened_plasma_energy_over_polarisations_eV": 1.77, "polarisation_of_plasmon_and_onset": "across c", "lowest_plasmon_eV": 9.82, "interband_onset_eV": null, "reflectance_percent": {"450 nm": 53, "550 nm": 47, "633 nm": 49, "650 nm": 49}, "permittivity_at_633_nm": {"ε1": -1.2, "ε2": 13}, "dip_in_reflectance": {"wavelength_nm": 530, "reflectance_percent": 47}, "interband_ε2": {"0.5 eV": 55, "0.75 eV": 17, "1 eV": 9.8, "1.25 eV": 12, "1.5 eV": 15, "2 eV": 13, "3 eV": 7.0, "5 eV": 3.8}, "plasmonic_quality_−ε1/ε2_at_633_nm": 0.09, "colour_CIELAB": {"L*": 75, "a*": 3, "b*": -4, "C*": 5}, "sunlight_absorbed_by_an_opaque_piece_percent": 44, "daylight_through_a_10_nm_film_percent": 36, "width_of_hyperbolic_range_eV": 0.11, "absorption_of_a_small_sphere_in_water_um2_per_um3": {"400 to 700 nm": 24, "700 to 1350 nm": 7.7}, "mean_interband_ε2_from_800_to_2500_nm": 17}, "structure": {"cell": {"a": 4.43, "c": 16.46}, "sites": [["Ba", "3a", 0, 0, 0], ["Ni", "6c", 0, 0, 0.1817], ["In", "3b", 0, 0, 0.5]], "relaxed_in": "r²SCAN", "starting_structure": "a calculated one from the Alexandria database"}, "ground_state": {"method": "r²SCAN", "program": "dft", "energy_above_hull_meV_per_atom": 101, "magnetic_order": "none"}, "notes_on_the_results": {"notes": ["The free electrons' plasma energy is 3.94 eV (4.7 across c and 1.8 along c). The plasmon is given for light polarised across c, where the crystal conducts best. That polarisation's ε₁ first rises through zero at 5.08 eV, but with an ε₂ of 3.0 that is too damped to count as a plasmon. With such a loss a zero counts only if its width is under a fifth of its energy, and this one's width is 1.70 eV. The lowest zero that is sharp, or has little loss, is the plasmon at 9.82 eV.", "Up to 8 eV, the mean ε₂ of the transitions between bands has local peaks of 15 at 1.5 eV and 5.4 at 6.6 eV. For light polarised across c, the ε₂ of the transitions between bands is already over 1 at 0.3 eV, the lowest energy that is looked at, so no onset is given. A clear window, in which it stays under 1 just above the plasmon, is looked for only where the plasmon lies under 5 eV.", "At 633 nm, by axis, ε is −3.9 + 13i across c and 4.3 + 12i along c. Depending on the polarisation, it reflects 54% across c and 40% along c, a contrast of 14 points.", "Between 0.5 and 5 eV, a small sphere of it in water absorbs with its most prominent peak at 4.68 eV, where its cross-section for each volume is 80 μm² per μm³ and ε is −1.2 + 3.6i for the polarisation that absorbs most. The sphere's plasmon needs ε₁ near −3.5 and a small ε₂.", "From 1.05 eV to 1.16 eV the crystal is hyperbolic: ε₁ is negative for one polarisation and positive for another, and in both larger in size than ε₂. The loss matters least at 1.12 eV, where ε is −15 + 12i across c and 9.5 + 8.0i along c. Its lower end is set by the positive ε₁, and just beyond it ε is 7.0 + 7.2i along c. Its upper end is set by the negative ε₁, and just beyond it ε is −12 + 13i across c."]}, "run_times": {"this_property": ["r²SCAN single point with independent-particle optics (4 atoms, 700 k-points, 175-point k-mesh for the optics, 73 bands, k·p interpolation between the k-points): 45 s on 4 vCPUs (AMD EPYC)."]}}